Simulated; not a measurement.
{"formula": "HfZr8", "space_group": "P6/mmm", "property": "relaxed structure and formation energy", "method": {"name": "r²SCAN", "program": "dft", "known_error": "On alloys and other crystals with few anions or none in our tests, it missed measured formation enthalpies by 0.05 eV per atom and volumes by 1.5% on average. Its competing phases and elements may have used any of our builds. Put on one zero, their energies agreed within 0.13 meV per atom in nine of ten, but about one magnetic run in fifty ended in another state."}, "notes": ["A learned potential took the relaxation's first steps, and DFT finished it. No distortion of lower symmetry was looked for, except any that an order of spins or orbitals brings, so the crystal may be unstable against one.", "The values with spin–orbit coupling rest on a further run, with no atom moved. All the others leave it out.", "The hull is built from a list of measured and predicted phases of these elements, in the same method. Most of those were relaxed by a learned potential and then loosely by DFT, which in a few left the potential's cell as it was.", "In our tests the cohesive energies of 22 transition metals missed by 0.4 eV per atom on average, and a compound carries its elements' errors in proportion.", "The states at the Fermi level are averaged over about 0.1 eV.", "A label such as Zr1 counts that element's sites, in the structure's order.", "The formation energy is relative to hcp Hf and ω-Zr (lower in r²SCAN than its usual form)."], "structure": {"cell": {"a": 8.709, "c": 3.148}, "sites": [["Hf", "1a", 0, 0, 0], ["Zr", "2c", "1/3", "2/3", 0], ["Zr", "6k", 0.3318, 0, 0.5]], "relaxed_in": "r²SCAN", "before_relaxation": {"source": "a guess, made by putting other elements into another crystal's structure, and relaxing or resizing it with learned potentials", "space_group": "P6/mmm", "cell": {"a": 8.709, "c": 3.169}, "sites": [["Hf", "1a", 0, 0, 0], ["Zr", "2c", "1/3", "2/3", 0], ["Zr", "6k", 0.3332, 0, 0.5]]}}, "values": {"formation_energy_eV_per_atom": -0.01, "energy_above_hull_meV_per_atom": 0, "cohesive_energy_eV_per_atom": 5.77, "band_gap_eV": 0.0, "states_at_fermi_level_per_eV_per_atom": 0.78, "unenhanced_sommerfeld_coefficient_mJ_per_K2_per_mol_of_atoms": 1.84, "density_g_per_cm3": 7.29, "volume_Å3_per_atom": 22.97, "magnetic_order": "none", "formation_energy_with_spin_orbit_eV_per_atom": -0.01, "band_gap_with_spin_orbit_eV": 0.0, "states_at_fermi_level_with_spin_orbit_per_eV_per_atom": 0.79, "dimensions_of_bonding": 3, "is_polar": false, "nearest_neighbours_Å": {"Zr–Zr": 2.89, "Hf–Hf": 3.15}, "neighbours": {"Hf": "2 Hf at 3.15 Å and 12 Zr at 3.29 Å", "Zr1": "14 Zr (2 at 3.15 and 12 at 3.31 Å)", "Zr2": "9 Zr at 2.89 to 3.31 Å and 2 Hf at 3.29 Å"}, "lowest_mixture_of_other_formulas": [{"formula": "Zr", "share_of_atoms": 0.667}, {"formula": "HfZr2", "space_group": "P6/mmm", "share_of_atoms": 0.333, "formation_energy_eV_per_atom": -0.03, "structure_is_from": "OQMD"}], "energy_above_that_mixture_meV_per_atom": 0}, "notes_on_the_results": {"notes": ["Learned potentials relaxed some other structures of this formula and put them higher, and DFT didn't calculate them. The nearest is in space group I4/mmm, and is estimated to lie about 65 meV per atom higher.", "The relaxed crystal is itself among the listed phases, one built by analogy with a form of HfZr₂Zn₆.", "No lower state came from starting with parallel spins."]}, "run_times": {"relaxation_and_ground_state": ["The learned potential PET-MAD, first guess at the structure, which DFT may not use (9 atoms): 12 s on 4 vCPUs (Intel Xeon).", "r²SCAN single point, 5 runs (9 atoms): from 8 s (176 k-points, light settings) to 19 s (576 k-points) on 4 vCPUs (AMD EPYC), summing to 65 s.", "r²SCAN relaxation (9 atoms, 300 k-points, 5 steps): 9 s on 16 vCPUs (AMD EPYC).", "r²SCAN single point with band energies (9 atoms, 325 k-points, bands at 128 k-points): 8 s on 16 vCPUs (AMD EPYC).", "r²SCAN single point with density of states (9 atoms, 144 k-points, 1,152-point k-mesh for the density of states): 19 s on 4 vCPUs (AMD EPYC).", "r²SCAN+SOC single point with density of states (9 atoms, 144 k-points, 1,152-point k-mesh for the density of states): 21 s on 16 vCPUs (AMD EPYC).", "Together these used 17 vCPU-minutes."]}}